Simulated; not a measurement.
{"fragment": "NH3", "formula": "H3N", "covered_by": "Me-amd*, 4 in the cell, or 2.5 a nm²", "abbreviations": {"Me-amd": "N,N'-dimethylacetamidinate, C4H9N2"}, "face": "Ir(111)", "about": "Part of a network of reactions for the thermal atomic layer deposition of Ir on itself. The slab was cut from the crystal at rev-vdW-DF2's lattice (a = 3.859 Å), and is 11.1 Å thick, with its lowest 67% of atoms held. In rev-vdW-DF2's tests of this slab with Cl, CO and an adatom, a finer k-mesh than the energies' moved an energy of adsorption by up to 0.02 eV (1.0%), a wider cell (where the site was the same) by 0.05 eV (2.3%), and more held layers by 0.06 eV (2.9%), where the percentages are of those energies' mean size.", "method": "Plane-wave PAW DFT in our DFT code. rev-vdW-DF2 made the structures and vibrations, from starts that learned potentials proposed, and r²SCAN+rVV10, optB88-vdW and RPBE are single points on those structures. optB88-vdW is close kin to rev-vdW-DF2, so their agreement shows little. RPBE has no dispersion, so it binds large fragments too weakly, to the slab and to each other. A star marks what is adsorbed. Energies are electronic, with no zero-point energy unless they say so. PET-MAD ran with D3 dispersion. The slab is Ir150, with its lowest 100 atoms held, in a cell of 1.61 nm² by 30 Å, with a dipole correction. Its k-mesh is 2×2 shifted for structures and 3×3 shifted for energies, which are extrapolated from a Gaussian smearing of 0.2 eV. Each energy had a search for lower electronic states. rev-vdW-DF2's also tested for a magnet, and the other methods have spin only where it found one. In a bond or a structure the slab's atoms are marked (s) and the layer's (l), and z is from the slab's highest atom under the layer alone. Atoms count as bonded within 1.22 times the sum of their covalent radii plus 0.1 Å, and hollows of different stacking aren't told apart. Wavenumbers are with the slab held still, so by the reduced mass the stretch of a bond to one of its atoms is too low, by up to about half where that atom is much the lighter. The layer is held still too, so the stretch of a heavy atom's bond to one of its light atoms can be several times too low. The layer's copies are spectators, and whatever the equation names is added to them. Every structure has that same count, which stay whole on the slab but are arranged anew, and its energy is taken against the layer alone, as its own search arranged it, which needn't be the lowest way. What is added can squeeze the spectators into the rest of a small cell, which can cost more than on a wide face at this coverage. Only a metal atom that is added, bare or in a complex, may bond to spectators, and not if one of its ligands is their like. Any other bond to one counts as another species, and so as another step. Whether such a layer would form, or last at a process's temperature, isn't tested here.", "the_layer_alone_in_rev-vdW-DF2": {"copies_by_their_bonds": {"N to 1 Ir (×2)": 4}}, "known_errors": ["Against 9 binding energies of H, O and small molecules on Ru, Rh and Ir, derived from measurements, the mean absolute error was 0.33 eV (29% of the mean size) in rev-vdW-DF2, 0.49 (43%) in r²SCAN+rVV10, 0.33 (29%) in optB88-vdW and 0.29 (25%) in RPBE. In rev-vdW-DF2, all of them were too strong. RPBE's error is mostly that of NH₃ and two alkanes, which it binds too weakly or not at all. In rev-vdW-DF2, 7 differences between them of over 0.2 eV (0.61 on average) were 25% off, and 100% had the right sign. So rev-vdW-DF2 missed our pass mark (0.2 eV and 25%, with differences under 50% off and 85% right in sign). Trends between faces are barely tested. No measured case had a halogen, a precursor or a large ligand, or was on Mo or a compound.", "That check is of clean faces. Among spectators only two values were checked, water's binding among O on Ru and CO's barrier to burning among O on Rh (with 0.44 of a layer, against the measured 0.5), and the mean absolute error was 0.18 eV (20% of the mean size) in rev-vdW-DF2, 0.33 (37%) in r²SCAN+rVV10, 0.18 (21%) in optB88-vdW and 0.27 (30%) in RPBE. These are too few for a pass.", "A lower arrangement may exist. A fragment that is no step's reactant has seldom had such a start.", "Of 161 random states and tops on covered faces, a search twice as long from another seed found one lower by over 0.1 eV for 29 (18%), by 1.12 eV at most, and only a higher one for 25. It found one for 1 of the 2 that had none.", "In 14 random cases with no spin in the narrower cells, VASP's r²SCAN+rVV10 gave the saddles' heights over their two ends within 0.008 eV of this program's on average (1.0% of their mean size), and 0.04 eV at worst."], "search": "The learned potential PET-MAD relaxed 69 starts, and then 48 changes to the lowest. Another learned potential relaxed the lowest again. DFT relaxed 4 of the proposed structures.", "reaction": "NH3(g) → NH3*", "its_energy_eV": {"covered": {"rev-vdW-DF2": -0.82, "r²SCAN+rVV10": -0.95, "optB88-vdW": -0.83, "RPBE": -0.2, "range": "0.75 eV, 107% of their mean size (0.13 eV without RPBE)", "signs": "agree"}, "clean": {"rev-vdW-DF2": -1.3, "r²SCAN+rVV10": -1.48, "optB88-vdW": -1.28, "RPBE": -0.74}}, "rise_from_the_clean_face_eV": {"rev-vdW-DF2": 0.49, "r²SCAN+rVV10": 0.52, "optB88-vdW": 0.45, "RPBE": 0.53, "range": "0.08 eV, 16% of their mean size (0.07 eV without RPBE)", "signs": "agree"}, "in_rev-vdW-DF2": {"bonded": "N to 1 Ir", "bonded_on_the_clean_face": "N to 1 Ir", "bonds_to_the_slab_Å": {"N1–Ir(s)": [2.15]}, "own_bonds_Å": {"N1–H2": 1.02, "N1–H3": 1.03, "N1–H4": 1.02}, "bader_charge_e": 0.17, "bader_charges_e": {"N1": -0.99, "H2": 0.38, "H3": 0.4, "H4": 0.38}, "work_function_eV": {"the_layer_alone": 3.1, "with_it": 2.88}, "wavenumbers_cm-1": "139 181 223 387 693 715 1111 1544 1554 3255 3382 3425", "to_the_nearest_spectators_Å": ["H3–N(l) 2.13", "H2–H(l) 3.20", "H4–H(l) 3.53"], "structure_Å": "N1 0.00 0.00 2.08; H2 -0.99 0.15 2.31; H3 0.33 -0.91 2.43; H4 0.57 0.77 2.44; Ir(s) 0.17 -0.05 -0.07; N(l) 1.85 -2.36 2.07; H(l) -2.22 2.99 3.15; H(l) 1.07 4.25 2.22"}, "notes": ["Some of the clean face's values are from a cell of another width."], "run_times": ["a search for a fragment's layers with the learned potential PET-MAD (270 atoms): 10,262 s on 16 vCPUs (AMD EPYC).", "anneals by molecular dynamics, and relaxations with a learned potential, and not DFT (210 atoms): 48 s on one shared H100.", "relaxations with a learned potential, and not DFT, 2 runs (210 to 214 atoms): 1 to 2 s each on one shared H100.", "rev-vdW-DF2 relaxation of a slab in our DFT code, 8 runs (210 to 214 atoms): 359 to 1,286 s each on 16 vCPUs (AMD EPYC, Intel Xeon).", "rev-vdW-DF2 single point on a slab in our DFT code, with a search for lower electronic states, 2 runs (210 to 214 atoms): 888 to 1,086 s each on 32 vCPUs (AMD EPYC, Intel Xeon).", "a search for a fragment's poses with the learned potential PET-MAD (154 atoms): 183 s on 16 vCPUs (AMD EPYC).", "a search for a fragment's poses among spectators with the learned potential PET-MAD (214 atoms): 1,472 s on 16 vCPUs (Intel Xeon).", "r²SCAN+rVV10 single point on a slab in our DFT code, with a search for lower electronic states, 2 runs (210 to 214 atoms): 394 to 612 s each on 32 vCPUs (AMD EPYC, Intel Xeon).", "optB88-vdW single point on a slab in our DFT code, with a search for lower electronic states, 2 runs (210 to 214 atoms): 131 to 194 s each on 32 vCPUs (AMD EPYC, Intel Xeon).", "RPBE single point on a slab in our DFT code, with a search for lower electronic states, 2 runs (210 to 214 atoms): 126 to 217 s each on 32 vCPUs (AMD EPYC, Intel Xeon).", "rev-vdW-DF2 single point on a slab in our DFT code, with a search for lower electronic states (210 atoms): 254 s on 16 vCPUs (Intel Xeon).", "rev-vdW-DF2 force constants of an adsorbate by finite differences in our DFT code (214 atoms): 3,841 s on 16 vCPUs (Intel Xeon)."]}